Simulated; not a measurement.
{"subject": "2H-MoSe₂ with P on 2.08% of the Se sites (6.7×10²⁰ cm⁻³)", "series": ["Dopants on 2.08% of the Se sites of 2H-MoSe₂ (6.7×10²⁰ cm⁻³)", "P on Se in 2H-MoSe₂"], "host": {"name": "2H-MoSe₂", "space_group": "P6_3/mmc", "conventional_vectors_ang": {"a": [3.305, 0.0, 0.0], "b": [-1.653, 2.863, 0.0], "c": [0.0, 0.0, 13.093]}, "about": "Its lattice was relaxed beforehand in our DFT code, with r²SCAN+rVV10. It's the bulk layered crystal, and not a monolayer. Where the cell has several layers, only one holds a dopant.", "conduction_edge_at": "0.54 of the way from Γ to K", "valence_edge_at": "Γ"}, "cell": {"about": "One neutral dopant in a periodic cell with the undoped lattice, so the dopants form an ordered array, all of them substitutional, with no pairs, clusters or compensating defects. It doesn't show whether so much can be dissolved, or how much of it would be active in a real sample. In particular, one neutral dopant can't form a negative DX centre by taking another's electron.", "formula": "Mo24Se47P", "nearest_dopants_apart_ang": 11.4, "vectors_ang": [[9.916, -5.725, 0.0], [0.0, -11.45, 0.0], [0.0, 0.0, -13.093]]}, "structure": {"method": "r²SCAN+rVV10 in VASP 6.6.1 (our patched build), on a k-mesh of 3×3×3, through Γ, with our own optimiser. PBEsol first relaxed 6 starts with no symmetry in a cell of 72 atoms: the dopant on its site, with its neighbours moved out or in, with a bond broken in either of two ways, and shaken. r²SCAN+rVV10 then relaxed the lowest few there, each with the symmetry that it nearly had, and the best once more with no symmetry and a bond stretched. A form with less symmetry is taken only if it's lower by about 0.03 eV. In r²SCAN+rVV10, a dopant whose valence differs from the replaced atom's began with a moment, and unless one is given lost it, or was lower without it. A hybrid's own relaxation, which wasn't run, might trap a carrier that this leaves free.", "site": "Se site, beside 3 Mo", "point_group": "3m", "keeps_the_site's_symmetry": true, "dopant's_move_ang": 0.13, "bonds_ang": ["Mo 2.413", "Mo 2.413", "Mo 2.413"], "the_replaced_atom's_bonds_ang": ["Mo 2.530", "Mo 2.530", "Mo 2.530"], "atoms_near_the_dopant_ang": ["P 0.000 0.000 0.000", "Mo 1.629 -0.941 1.511", "Mo -1.629 -0.940 1.511", "Mo 0.000 1.881 1.511", "Se 0.000 0.000 3.203", "Se 1.641 -2.850 -0.149", "Se 1.648 2.846 -0.149", "Se 3.289 0.004 -0.149", "Se -3.289 0.004 -0.149", "Se -1.641 -2.850 -0.149", "Se -1.648 2.846 -0.149", "Se 1.647 -0.951 -3.340", "Se -1.647 -0.951 -3.340", "Se 0.000 1.901 -3.340", "Mo 0.000 -3.830 1.502", "Mo 3.317 1.915 1.502", "Mo -3.317 1.915 1.502"]}, "lattice_strain": {"method": "r²SCAN+rVV10 in VASP 6.6.1 (our patched build): the doped cell's stress, less the undoped cell's and corrected for the plane waves' cutoff and the forces left on its atoms, over the host's stiffness. This is the strain that would free the cell, to first order, averaged over the dopant's orientations. It includes the free carriers' own effect. The bands below are at the undoped lattice, and the gap's further change is the undoped host's under this strain, in r²SCAN+rVV10.", "known_error": "Against measured lattices, for 17 dopants in Si, Ge, diamond, GaAs, GaSb and two oxides, the median error in the strain over the dopants' density was 0.25 Å³, or 9%, with every sign right, which passed our check. In those oxides, Nb's in SrTiO₃ was 1% too large, and Sn's in In₂O₃ 37% too small. It has no layered host. ", "mean_linear_strain_percent": -0.197, "by_axis_percent": {"across c": 0.101, "along c": -0.795}, "linear_strain_over_the_dopants'_density_ang3": -2.93, "gap's_further_change_eV": -0.041}, "bands": {"method": "Each method is a self-consistent run in VASP 6.6.1 (our patched build) on the structure above, with a Gaussian smearing of 0.08 eV and no spin–orbit coupling. Our own script unfolds its orbitals by projecting them on the host's Bloch states. A doped cell's band edge is where most of the weight of the host's edge state has gone, so the dopant's own states may lie in the gap beyond it. Where the dopant splits degenerate states, an edge or valley is the mean of those that fold onto one k-point of the cell. Changes are from the same cell with no dopant, and an edge's own shift is against the mean potential at the cores of the host's atoms beyond the dopant's neighbours. A share on an atom is that of the weight within all the atoms' spheres. Carriers count as free where over half of their orbital (or 35%, if that gives a whole number of them) lies on the host's few states nearest the edge, or nearly all on its nearest dozen, and the edge itself holds some. Two filled orbitals that share one such state evenly count as one. The plane waves reach 330 eV, with the PAW files Mo_sv, P_GW and Se_GW. The undoped host's Fermi surface for that many carriers comes from fine k-meshes of its primitive cell, in the same method, at 0 K, and gives the rigid bands' values. The unfolded band's shift and slope at 4 pairs of k-points then give the values with the dopant, and those with the same carriers in a uniform background in its place. Those points lie away from the array's Bragg planes, on HSE06's surface for the nearest of 0.5, 1, 2 or 3 carriers in the cell. An ordered array also slows an orbital just by mixing in the host's states that it folds nearby, as a random alloy wouldn't. So the slope is divided by that which the same mixture of up to 14 of the nearest would have in the rigid bands. The Fermi level and the edges keep the array's repulsion between those states, except among nearly level ones, whose mean is taken. The optical mass is ne²/ε₀ωp², with ωp unscreened, so a measured plasma edge lies lower by about √ε∞. It has no enhancement by phonons. None of these functionals has the carriers' dynamical screening, which narrows a real doped crystal's gap, and only the hybrid has part of their exchange.", "known_error": "The masses missed our check against measured plasma energies: for 10 pairs of host and dopant, HSE06's median error was 32%, and the meta-GGAs' 19 to 34%. In HSE06, Mo in In₂O₃ got no mass, and counts as a miss. P in Ge was within 1%, Sn in In₂O₃ about 10% too light, C in GaAs 45% too heavy, and Nb in SrTiO₃ 65% too light. Two labs' masses for Al in ZnO themselves differ by a factor of 1.8. The rise of the absorption edge, or of the Fermi level over the valence edge, missed our check: for 10 donors in oxides and GaN, HSE06's was always above the measured one, by a median of 0.24 eV, or 82%, and the meta-GGAs' by 0.23 to 0.29 eV. It had the right order in 39 of the 41 pairs of one lab's samples that differ by over 0.05 eV. The gap's narrowing by carriers missed our check: for Si in β-Ga₂O₃ and Zn in GaAs, HSE06 gave only about 12% of that inferred from measurements, and the meta-GGAs about 5%. In our tests on F in ZnO and Al in Si, a cutoff of 620 eV with finer grids moved the meta-GGAs' change of gap, Fermi level and mass by at most 1%. For Al in 54 atoms of Si, a finer k-mesh moved HSE06's by 3%, 1% and under 1%. The array's shape matters. For 147 dopants in two shapes of cell, scaled to one concentration, r²SCAN's change of gap differed by a median of 0.012 eV (28% of it), and for one in ten by over 0.04 eV, or more than its own size. Between two shapes of cell, for 120 donors and acceptors in r²SCAN, the dopant's effect on the Fermi level differed by a median of 0.006 eV (2% of its depth), and for one in ten by over 0.04 eV (9%). Its effect on the mass differed by under 4% of the mass for nine in ten. ", "HSE06, a screened hybrid": {"k_mesh": "2×2×2, shifted off Γ", "spin": "It was run without spin.", "outcome": "Each dopant gives 1 free hole to the host's valence band, or 6.7×10²⁰ cm⁻³.", "undoped_gap_eV": 1.388, "gap_change_eV": -0.162, "conduction_edge": {"shift_eV": 0.036, "weight_kept_percent": 98, "on_the_dopant_percent": 0.2}, "valence_edge": {"shift_eV": 0.197, "weight_kept_percent": 85, "on_the_dopant_percent": 6.4, "split_between": [{"shift_eV": -0.502, "weight_percent": 14}, {"shift_eV": 0.197, "weight_percent": 85}]}, "next_valleys": [{"band": "conduction", "at": "0.25 of the way from K to H", "from_the_edge_when_undoped_eV": 0.17, "change_eV": -0.023}, {"band": "valence", "at": "K", "from_the_edge_when_undoped_eV": 0.272, "change_eV": 0.145}], "free_holes": {"with_the_dopant": {"optical_mass_in_electron_masses": 0.885, "unscreened_plasma_energy_eV": 1.02}, "undoped_in_a_uniform_background": {"gap_change_eV": -0.033, "fermi_level_below_the_valence_edge_eV": 0.32, "optical_mass_in_electron_masses": 0.861, "unscreened_plasma_energy_eV": 1.04}, "undoped_with_rigid_bands": {"fermi_level_below_the_valence_edge_eV": 0.303, "optical_mass_in_electron_masses": 0.887, "optical_mass_by_axis": {"across c": 0.805, "along c": 1.12}, "unscreened_plasma_energy_eV": 1.02, "states_at_the_fermi_level_per_eV_cm3": 5e+21}}, "band_at_the_fermi_surface": {"slope_over_the_undoped_band's": 1.0, "at_each_pair_of_k_points": [0.99, 1.0, 1.0, 1.01], "with_only_the_seven_nearest_put_down_to_the_array": 0.84, "with_the_array's_own_slowing": 0.75, "weight_kept_percent": 71, "on_the_dopant_percent": 6.7, "mostly_in_its_shell": "p", "on_the_replaced_atom_when_undoped_percent": 0.5}, "notes": ["It's given no Fermi level with the dopant, since in such layered cells the sampled k-points often disagree with the cell's own k-mesh. Its mass rests on the same points, and so is uncertain."]}, "r²SCAN, a meta-GGA": {"k_mesh": "5×5×5, through Γ", "spin": "It was started with a moment, and lost it.", "outcome": "Each dopant gives 1 free hole to the host's valence band, or 6.7×10²⁰ cm⁻³.", "undoped_gap_eV": 0.998, "gap_change_eV": -0.09, "conduction_edge": {"shift_eV": 0.032, "weight_kept_percent": 98, "on_the_dopant_percent": 0.2}, "valence_edge": {"shift_eV": 0.122, "weight_kept_percent": 86, "on_the_dopant_percent": 5.9, "split_between": [{"shift_eV": -0.471, "weight_percent": 13}, {"shift_eV": 0.123, "weight_percent": 86}]}, "next_valleys": [{"band": "conduction", "at": "0.25 of the way from K to H", "from_the_edge_when_undoped_eV": 0.179, "change_eV": -0.024}, {"band": "valence", "at": "K", "from_the_edge_when_undoped_eV": 0.323, "change_eV": 0.057}], "free_holes": {"with_the_dopant": {"optical_mass_in_electron_masses": 1.02, "unscreened_plasma_energy_eV": 0.953}, "undoped_in_a_uniform_background": {"gap_change_eV": 0.009, "fermi_level_below_the_valence_edge_eV": 0.285, "optical_mass_in_electron_masses": 0.982, "unscreened_plasma_energy_eV": 0.972}, "undoped_with_rigid_bands": {"fermi_level_below_the_valence_edge_eV": 0.287, "optical_mass_in_electron_masses": 0.979, "optical_mass_by_axis": {"across c": 0.896, "along c": 1.2}, "unscreened_plasma_energy_eV": 0.973, "states_at_the_fermi_level_per_eV_cm3": 3.8e+21}, "rigid_bands'_change_with_spin_orbit_coupling": {"fermi_level's_depth_eV": 0.0, "optical_mass_percent": 0}}, "band_at_the_fermi_surface": {"slope_over_the_undoped_band's": 0.96, "at_each_pair_of_k_points": [1.0, 0.95, 0.95, 0.96], "with_only_the_seven_nearest_put_down_to_the_array": 0.83, "with_the_array's_own_slowing": 0.75, "weight_kept_percent": 71, "on_the_dopant_percent": 6.4, "mostly_in_its_shell": "p", "on_the_replaced_atom_when_undoped_percent": 0.5}, "notes": ["It's given no Fermi level with the dopant, since in such layered cells the sampled k-points often disagree with the cell's own k-mesh. Its mass rests on the same points, and so is uncertain."]}, "TASK, a meta-GGA made for band gaps": {"k_mesh": "5×5×5, through Γ", "spin": "It was started with a moment, and lost it.", "outcome": "Each dopant gives 1 free hole to the host's valence band, or 6.7×10²⁰ cm⁻³.", "undoped_gap_eV": 1.223, "gap_change_eV": -0.104, "conduction_edge": {"shift_eV": 0.03, "weight_kept_percent": 98, "on_the_dopant_percent": 0.2}, "valence_edge": {"shift_eV": 0.134, "weight_kept_percent": 86, "on_the_dopant_percent": 6.0, "split_between": [{"shift_eV": -0.494, "weight_percent": 13}, {"shift_eV": 0.135, "weight_percent": 86}]}, "next_valleys": [{"band": "conduction", "at": "0.25 of the way from K to H", "from_the_edge_when_undoped_eV": 0.032, "change_eV": -0.022}, {"band": "valence", "at": "K", "from_the_edge_when_undoped_eV": 0.33, "change_eV": 0.06}], "free_holes": {"with_the_dopant": {"optical_mass_in_electron_masses": 0.97, "unscreened_plasma_energy_eV": 0.978}, "undoped_in_a_uniform_background": {"gap_change_eV": 0.006, "fermi_level_below_the_valence_edge_eV": 0.304, "optical_mass_in_electron_masses": 0.93, "unscreened_plasma_energy_eV": 0.999}, "undoped_with_rigid_bands": {"fermi_level_below_the_valence_edge_eV": 0.305, "optical_mass_in_electron_masses": 0.927, "optical_mass_by_axis": {"across c": 0.854, "along c": 1.12}, "unscreened_plasma_energy_eV": 1.0, "states_at_the_fermi_level_per_eV_cm3": 3.7e+21}}, "band_at_the_fermi_surface": {"slope_over_the_undoped_band's": 0.96, "at_each_pair_of_k_points": [1.0, 0.94, 0.95, 0.96], "with_only_the_seven_nearest_put_down_to_the_array": 0.82, "with_the_array's_own_slowing": 0.74, "weight_kept_percent": 69, "on_the_dopant_percent": 6.5, "mostly_in_its_shell": "p", "on_the_replaced_atom_when_undoped_percent": 0.5}, "notes": ["It's given no Fermi level with the dopant, since in such layered cells the sampled k-points often disagree with the cell's own k-mesh. Its mass rests on the same points, and so is uncertain.", "The mass with the dopant is rough, and may change much with the cell, since the band keeps only 69% of its weight at the sampled k-points."]}, "LAK, a meta-GGA made for gaps and bonding": {"k_mesh": "5×5×5, through Γ", "spin": "It was started with a moment, and lost it.", "outcome": "Each dopant gives 1 free hole to the host's valence band, or 6.7×10²⁰ cm⁻³.", "undoped_gap_eV": 1.062, "gap_change_eV": -0.093, "conduction_edge": {"shift_eV": 0.033, "weight_kept_percent": 98, "on_the_dopant_percent": 0.2}, "valence_edge": {"shift_eV": 0.126, "weight_kept_percent": 88, "on_the_dopant_percent": 5.4, "split_between": [{"shift_eV": -0.498, "weight_percent": 12}, {"shift_eV": 0.127, "weight_percent": 87}]}, "next_valleys": [{"band": "conduction", "at": "0.25 of the way from K to H", "from_the_edge_when_undoped_eV": 0.172, "change_eV": -0.021}, {"band": "valence", "at": "K", "from_the_edge_when_undoped_eV": 0.315, "change_eV": 0.06}], "free_holes": {"with_the_dopant": {"optical_mass_in_electron_masses": 1.01, "unscreened_plasma_energy_eV": 0.96}, "undoped_in_a_uniform_background": {"gap_change_eV": 0.002, "fermi_level_below_the_valence_edge_eV": 0.293, "optical_mass_in_electron_masses": 0.969, "unscreened_plasma_energy_eV": 0.979}, "undoped_with_rigid_bands": {"fermi_level_below_the_valence_edge_eV": 0.292, "optical_mass_in_electron_masses": 0.968, "optical_mass_by_axis": {"across c": 0.896, "along c": 1.15}, "unscreened_plasma_energy_eV": 0.979, "states_at_the_fermi_level_per_eV_cm3": 3.9e+21}}, "band_at_the_fermi_surface": {"slope_over_the_undoped_band's": 0.96, "at_each_pair_of_k_points": [1.0, 0.95, 0.96, 0.96], "with_only_the_seven_nearest_put_down_to_the_array": 0.84, "with_the_array's_own_slowing": 0.77, "weight_kept_percent": 73, "on_the_dopant_percent": 5.9, "mostly_in_its_shell": "p", "on_the_replaced_atom_when_undoped_percent": 0.5}, "notes": ["It's given no Fermi level with the dopant, since in such layered cells the sampled k-points often disagree with the cell's own k-mesh. Its mass rests on the same points, and so is uncertain."]}, "agreement": "The methods agree on the number of free carriers. At the undoped lattice the gap narrows in HSE06, r²SCAN, TASK and LAK. Against the rigid bands', the optical mass changes by no more than 8% in HSE06, r²SCAN, TASK and LAK."}, "run_times": ["PBEsol relaxation of a doped cell in VASP, 7 runs (72 atoms): 405 to 2,273 s each on 8 vCPUs (AMD EPYC).", "r²SCAN+rVV10 relaxation of a doped cell in VASP, 3 runs (72 atoms): 864 to 6,747 s each on 32 vCPUs (AMD EPYC, Intel Xeon).", "r²SCAN bands of the doped cell in VASP, 2 runs (72 atoms): 1,538 to 2,051 s each on 32 vCPUs (AMD EPYC).", "r²SCAN+rVV10 stress of the doped cell in VASP (72 atoms): 4,540 s on 32 vCPUs (AMD EPYC).", "r²SCAN+rVV10 stress of the undoped cell in VASP (72 atoms): 1,333 s on 32 vCPUs (AMD EPYC).", "r²SCAN bands of the undoped cell in VASP (72 atoms): 838 s on 32 vCPUs (AMD EPYC).", "r²SCAN bands of the undoped cell with carriers in a uniform background in VASP (72 atoms): 696 s on 32 vCPUs (AMD EPYC).", "TASK bands of the doped cell in VASP (72 atoms): 3,256 s on 32 vCPUs (AMD EPYC).", "TASK bands of the undoped cell in VASP (72 atoms): 1,360 s on 32 vCPUs (AMD EPYC).", "TASK bands of the undoped cell with carriers in a uniform background in VASP (72 atoms): 1,336 s on 32 vCPUs (AMD EPYC).", "LAK bands of the doped cell in VASP (72 atoms): 2,424 s on 32 vCPUs (AMD EPYC).", "LAK bands of the undoped cell in VASP (72 atoms): 1,387 s on 32 vCPUs (AMD EPYC).", "LAK bands of the undoped cell with carriers in a uniform background in VASP (72 atoms): 1,643 s on 32 vCPUs (AMD EPYC).", "HSE06 bands of the doped cell in VASP (72 atoms): 6,243 s on 32 vCPUs (Intel Xeon).", "HSE06 bands of the undoped cell in VASP (72 atoms): 7,641 s on 32 vCPUs (Intel Xeon).", "HSE06 bands of the undoped cell with carriers in a uniform background in VASP (72 atoms): 9,542 s on 32 vCPUs (AMD EPYC)."]}